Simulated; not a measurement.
{"formula": "TaV3C", "space_group": "Pnma", "property": "plasma frequency and Fermi velocity", "method": {"name": "r²SCAN", "program": "The DFT code and BoltzTraP2 26.3.1", "known_error": "In our tests on 28 metals, its plasma frequencies missed the measured ones by 13% in the median and were mostly too high, most of all in the magnets Fe and FeSn, at 1.7 and 2.6 times the measured."}, "notes": ["BoltzTraP2 interpolated the bands from 975 irreducible k-points. The sums over the Fermi surface are at 300 K, without spin–orbit coupling. The plasma frequency is Drude's, unscreened. All electrons are taken to have one mean free path λ, which isn't calculated. Correlations that make electrons heavier are left out."], "structure": {"cell": {"a": 7.712, "b": 3.065, "c": 10.259}, "sites": [["Ta", "4c", 0.1698, 0.25, 0.0187], ["V", "4c", 0.0453, 0.25, 0.4195], ["V", "4c", 0.3438, 0.25, 0.2815], ["V", "4c", 0.4031, 0.25, 0.7329], ["C", "4c", 0.1447, 0.25, 0.6295]], "relaxed_in": "r²SCAN", "starting_structure": "a calculated one from the Alexandria database"}, "values": {"plasma_frequency_eV": 3.61, "rms_fermi_velocity_1e5_m_per_s": 3.25, "resistivity_times_mean_free_path_1e-16_ohm_m2": 13.3, "lowest_plasma_frequency_eV": 2.78, "highest_plasma_frequency_eV": 4.64, "resistivity_times_mean_free_path_along_best_axis_1e-16_ohm_m2": 8.18, "resistivity_times_mean_free_path_along_worst_axis_1e-16_ohm_m2": 23.3}, "ground_state": {"method": "r²SCAN", "program": "dft", "energy_above_hull_meV_per_atom": 41, "magnetic_order": "none"}, "notes_on_the_results": {"notes": ["The plasma frequency is 4.64 eV along b, 3.13 along a and 2.78 along c, with a root mean square of 3.61. On their own k-mesh, these sums have 0.57 states per eV and atom at the Fermi level.", "The resistivity times λ is 8.18 × 10⁻¹⁶ Ω m² along b, 16.4 along a and 23.3 along c, with a harmonic mean of 13.3."]}, "run_times": {"this_property": ["r²SCAN single point with band energies, 8 runs (20 atoms, 180 k-points): from 16 s (bands at 69 k-points) to 40 s (bands at 488 k-points) on 16 vCPUs (AMD EPYC), summing to 3.5 min.", "BoltzTraP2, band interpolation and Boltzmann transport, 4 runs (20 atoms, 12 bands): from 3 s (400 irreducible k-points) to 6 s (975 irreducible k-points) on 4 vCPUs (AMD EPYC), summing to 17 s.", "Together these used 57 vCPU-minutes."]}}